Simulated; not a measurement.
{"formula": "BaCaCuSb2", "space_group": "Cmc2_1", "property": "electric field gradients and quadrupole couplings", "method": {"name": "r²SCAN+rVV10", "program": "dft", "known_error": "In our tests on 74 crystals, 83 quadrupole couplings of various elements lay typically 10% from the measured ones, and within 25% four times in five, though small ones can be far off."}, "notes": ["The gradients are for atoms at rest. Vzz is the tensor's principal value of largest size. A coupling is the size of eQVzz/h, for the isotope's tabulated quadrupole moment Q (Stone, IAEA, INDC(NDS)-0833, 2021). A site's number counts its element's sites in the structure's order.", "Spin–orbit coupling is left out, which can move the gradients at and beside Sb. In our tests it moved some heavy elements' by next to nothing, and Bi's in Bi₂Se₃ by over half."], "caution": "Some of these results are doubtful; see the notes after them.", "structure": {"cell": {"a": 4.635, "b": 17.874, "c": 7.236}, "sites": [["Ba", "4a", 0, 0.207, 0], ["Ca", "4a", 0, 0.0131, 0.2617], ["Cu", "4a", 0, 0.4159, 0.1162], ["Sb", "4a", 0, 0.1497, 0.5297], ["Sb", "4a", 0, 0.441, 0.4859]], "relaxed_in": "r²SCAN+rVV10", "starting_structure": "a calculated one from the Open Quantum Materials Database"}, "values": {"sites": {"Ba": {"Vzz_1e21_V_per_m2": 6.66, "asymmetry": 0.71, "isotope": "137Ba", "quadrupole_coupling_size_MHz": 38.0, "highest_NQR_line_MHz": 20.5}, "Ca": {"Vzz_1e21_V_per_m2": -0.81, "asymmetry": 0.94, "isotope": "43Ca", "quadrupole_coupling_size_MHz": 0.795, "highest_NQR_line_MHz": 0.154}, "Cu": {"Vzz_1e21_V_per_m2": -1.36, "asymmetry": 0.71, "Vzz_axis": "along a", "isotope": "63Cu", "quadrupole_coupling_size_MHz": 7.25, "highest_NQR_line_MHz": 3.92}, "Sb1": {"Vzz_1e21_V_per_m2": -10.9, "asymmetry": 0.51, "isotope": "121Sb", "quadrupole_coupling_size_MHz": 143, "highest_NQR_line_MHz": 41.0}, "Sb2": {"Vzz_1e21_V_per_m2": 17.3, "asymmetry": 0.85, "isotope": "121Sb", "quadrupole_coupling_size_MHz": 227, "highest_NQR_line_MHz": 61.4}}}, "ground_state": {"method": "r²SCAN+rVV10", "program": "dft", "energy_above_hull_meV_per_atom": 87, "magnetic_order": "none"}, "notes_on_the_results": {"notes": ["By Löwdin's projections, Cu's d orbitals hold 9.74 electrons, and dxy + dx²−y² − (dxz + dyz)/2 − dz² is 0.00, with z along the axis of Vzz. These counts move charge from anions to cations, so they compare only between sites with like neighbours, and to about 0.03 electron. A positive imbalance makes Vzz more positive, but uneven p orbitals, which aren't counted, often outweigh it.", "At Ba, Ca, Sb1 and Sb2, a coarser mesh of k-points may change the gradient by up to a quarter, or by 0.04 × 10²¹ V/m² where it is small.", "Where the asymmetry is near 1, Vzz's sign and axis say little."]}, "run_times": {"this_property": ["r²SCAN+rVV10 single point with electric field gradients, 2 runs (10 atoms): 23 s (756 k-points) and 37 s (1,296 k-points) on 16 vCPUs (AMD EPYC).", "r²SCAN+rVV10 single point (10 atoms, 360 k-points): 49 s on 16 vCPUs (Intel Xeon).", "Together these used 29 vCPU-minutes."]}}